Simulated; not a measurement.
{"formula": "Sc6PdSn2", "space_group": "P-62m", "property": "plasma frequency and Fermi velocity", "method": {"name": "r²SCAN", "program": "The DFT code and BoltzTraP2 26.3.1", "known_error": "In our tests on 28 metals, its plasma frequencies missed the measured ones by 13% in the median and were mostly too high, most of all in the magnets Fe and FeSn, at 1.7 and 2.6 times the measured."}, "notes": ["BoltzTraP2 interpolated the bands from 100 irreducible k-points. The sums over the Fermi surface are at 300 K, without spin–orbit coupling. The plasma frequency is Drude's, unscreened. All electrons are taken to have one mean free path λ, which isn't calculated. Correlations that make electrons heavier are left out.", "These are the figures of the magnetic order that is given, and can change much with that order.", "The remaining notes are on the crystal's structure and ground state.", "r²SCAN can give a metal moments that are too large, or that the real one lacks, and can choose the wrong order."], "caution": "Some of these results are doubtful; see the notes after them.", "structure": {"cell": {"a": 8.015, "c": 3.667}, "sites": [["Sc", "3f", 0.3974, 0, 0], ["Sc", "3g", 0.7518, 0, 0.5], ["Pd", "1a", 0, 0, 0], ["Sn", "2d", "1/3", "2/3", 0.5]], "relaxed_in": "r²SCAN", "starting_structure": "a calculated one from the Alexandria database"}, "values": {"plasma_frequency_eV": 2.94, "rms_fermi_velocity_1e5_m_per_s": 3.33, "resistivity_times_mean_free_path_1e-16_ohm_m2": 21.1, "lowest_plasma_frequency_eV": 1.26, "highest_plasma_frequency_eV": 4.77, "resistivity_times_mean_free_path_along_best_axis_1e-16_ohm_m2": 8.45, "resistivity_times_mean_free_path_along_worst_axis_1e-16_ohm_m2": 82.9, "spin_polarisation_of_current_percent": 21}, "ground_state": {"method": "r²SCAN", "program": "dft", "energy_above_hull_meV_per_atom": 31, "magnetic_order": "ferromagnetic"}, "notes_on_the_results": {"notes": ["The plasma frequency is 1.26 eV in the ab plane and 4.77 along c, with a root mean square of 2.94.", "The resistivity times λ is 82.9 × 10⁻¹⁶ Ω m² in the ab plane and 8.45 along c, with a harmonic mean of 21.1.", "The mean plasma frequency is 2.29 eV for the majority spin and 1.84 eV for the minority spin, which add in squares. In these sums the two spins have 0.52 and 0.15 states per eV and atom, with root-mean-square velocities of 2.94 and 4.40 × 10⁵ m/s. With one relaxation time, the current's spin polarisation is 21%, in favour of the majority spin.", "Its free electrons move almost only along one direction. Such a metal often opens a gap by a Peierls distortion, which needs a larger cell or less symmetry than the relaxation allows."]}, "run_times": {"this_property": ["r²SCAN single point with band energies, 3 runs (9 atoms, 504 k-points, spin-polarised): from 23 s (bands at 49 k-points) to 61 s (bands at 320 k-points) on 16 vCPUs, summing to 1.8 min.", "BoltzTraP2, band interpolation and Boltzmann transport, 2 runs (9 atoms, 15 bands): 7 s (49 irreducible k-points) and 7 s (100 irreducible k-points) on 4 vCPUs (AMD EPYC).", "Together these used 30 vCPU-minutes."]}}